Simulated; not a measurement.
{"formula": "Ba2CaNpO6", "space_group": "P2_1/c", "property": "altermagnetism and spin splitting", "method": {"name": "r²SCAN+U (U = 1 eV on Np)", "program": "dft", "known_error": "Its classing of a given order agreed with a second analysis for all 137 antiferromagnets in our tests, so it is as sure as the calculated order and structure."}, "notes": ["These values belong to the calculated collinear order, which may well not be the real one, and another order would have others.", "The values leave out spin–orbit coupling.", "The remaining notes are on the crystal's structure and ground state.", "The moments on neptunium are the spins alone, without the orbital moment, which opposes the spin and is usually as large or larger. The real moments on neptunium, and their order, may be quite different, or they may vanish.", "With spin–orbit coupling a gap in r²SCAN+U is usually too narrow, so it needn't be nearer the real one than the gap without.", "r²SCAN+U can choose the wrong magnetic order, or give one to a crystal that really has none."], "caution": "Some of these results are doubtful; see the notes after them.", "values": {"is_altermagnet": false, "largest_spin_moment_within_a_sphere_μB": 1.05, "best_other_order_less_best_altermagnet_meV_per_magnetic_atom": -0.4}, "structure": {"cell": {"a": 6.148, "b": 6.103, "c": 10.576, "beta": 125.36}, "sites": [["Ba", "4e", 0.2547, 0.0152, 0.75], ["Ca", "2a", 0, 0, 0], ["Np", "2d", 0.5, 0, 0.5], ["O", "4e", 0.1979, 0.0098, 0.2653], ["O", "4e", 0.2812, 0.7168, 0.035], ["O", "4e", 0.3227, 0.2431, 0.0371]], "relaxed_in": "r²SCAN+U (U = 1 eV on Np)", "starting_structure": "a calculated one from the Alexandria database"}, "ground_state": {"method": "r²SCAN+U", "program": "dft", "energy_above_hull_meV_per_atom": 0, "magnetic_order": "antiferromagnetic", "kind_of_order_is_decided_in_this_method": false}, "notes_on_the_results": {"notes": ["In the calculated order, spins are opposed in 2/5 of the Np–Np pairs at 6.11 Å and in all at 6.15 Å. The real crystal's pattern can be another.", "It isn't an altermagnet, since a translation takes one spin's atoms to the other's, which makes the two spins' bands the same at every k-point. Of the orders that were searched, the best altermagnet lies within 0.5 meV per Np of it, which is too close to rank. That compares the best order of each sort on the structure and k-points of the search's rougher runs, and so leaves out what each gains by relaxing.", "The remaining notes are on the crystal's structure and ground state.", "The magnetic order is undecided, since the lowest states are too close to rank with confidence.", "The ground state's band edges weren't searched for again with spin–orbit coupling, so its gap with that may be too wide."]}}